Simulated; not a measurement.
{"formula": "NdP5O14", "space_group": "Pmna", "property": "orbital make-up of the electronic states", "method": {"name": "r²SCAN, with Löwdin's projections of the states", "program": "our DFT code", "known_error": "In our tests on 61 crystals, our DFT code and VASP agreed within 0.05 eV on a centre and 1 point on a share nine times in ten, but another choice of orbitals often changes a share by 10 to 60% of itself, and typically moves a centre by 0.1 eV, or by 0.3 for an early metal's d and 0.7 for a metal's p."}, "notes": ["Our DFT code projects the states on free atoms' orbitals, made orthogonal by Löwdin's method, and our own script averages over energy, so counts and shares are approximate.", "A shell's centre is the mean energy of the middle 80% of its filled states, over all its element's atoms, and its marks are the means around their 10% and 90% points. Its count includes its share of the bonds, so a formally empty shell has one too.", "Energies are from the valence-band top, and states are counted down to −12 eV. A shell may have gaps between its marks, so its centre is a mean and needn't be a level. Weight in a distant band can pull a mark far out, and the centre too.", "The shares of the highest filled and the lowest empty state are means over any states that are degenerate with them. Those within 0.3 eV can differ, since a flatter band nearby can outweigh that state.", "The d shell of Nd is wide enough to take in part of the neighbours' states, so its weight in the filled states can be too high.", "The remaining notes are on the crystal's structure and ground state.", "A measured crystal that otherwise matches it is reported with a distortion to a lower symmetry, which the calculated one lacks.", "Nd is calculated as trivalent, with its 4f electrons held in the core, so their moment and levels are left out. Its PAW file is pslibrary's, regenerated with an added f projector that was set by agreement with VASP.", "The gap in r²SCAN is usually too narrow, but the 4f levels that are left out, above all Pr's and Tb's, can really lie inside a wide gap, and make the real one narrower still."], "caution": "Some of these results are doubtful; see the notes after them.", "structure": {"cell": {"a": 13.096, "b": 8.821, "c": 9.053}, "sites": [["Nd", "4h", 0, 0.223, 0.1903], ["P", "4e", 0.2042, 0, 0], ["P", "4f", 0.1743, 0.5, 0], ["P", "4h", 0, 0.1856, 0.754], ["P", "8i", 0.1642, 0.2638, 0.5504], ["O", "4h", 0, 0.0327, 0.6866], ["O", "4h", 0, 0.2097, 0.9152], ["O", "8i", 0.0938, 0.2854, 0.6886], ["O", "8i", 0.1129, 0.2736, 0.4069], ["O", "8i", 0.1197, 0.4187, 0.1184], ["O", "8i", 0.1507, 0.0872, 0.1155], ["O", "8i", 0.2172, 0.1091, 0.5865], ["O", "8i", 0.2462, 0.3876, 0.5828]], "relaxed_in": "r²SCAN", "starting_structure": "a measured one from the Crystallography Open Database"}, "values": {"filled_shells": {"Nd 5d": {"electrons_per_atom": 1.1, "centre_eV": -3.65, "lower_mark_eV": -5.7, "upper_mark_eV": -1.3}, "P 3p": {"electrons_per_atom": 1.1, "centre_eV": -5.91, "lower_mark_eV": -10.2, "upper_mark_eV": -1.8}, "O 2p": {"electrons_per_atom": 4.9, "centre_eV": -3.0, "lower_mark_eV": -7.4, "upper_mark_eV": -0.5}}, "shares_within_0.3_eV_of_the_valence_band_top_percent": {"O 2p": 97, "P 3p": 1, "the rest": 2}, "shares_within_0.3_eV_of_the_conduction_band_bottom_percent": {"Nd 5d": 15, "O 2p": 6, "P 3p": 2, "the rest": 77}, "shares_of_the_highest_filled_state_percent": {"O 2p": 98, "P 3p": 1, "the rest": 2}, "shares_of_the_lowest_empty_state_percent": {"O 2p": 5, "Nd 5d": 4, "P 3p": 1, "the rest": 90}}, "ground_state": {"method": "r²SCAN", "program": "our DFT code", "energy_above_hull_meV_per_atom": 0, "magnetic_order_without_4f_moments": "none"}, "notes_on_the_results": {"notes": ["What a shell has below the lowest energy that is counted, as in the 2s bands of N, O and F, is left out, so its count can be short. That limit may run through a band here, so the marks and centres of P 3p may depend on it.", "The rest of the states lies in shells that aren't named, such as most elements' outer s, or in no orbital, as between the atoms. At the conduction-band bottom it is so large that the named shells are a poor description. Most metals' empty p shells aren't projected on, so their neighbours' counts and shares take in part of that weight."]}, "run_times": {"this_property": ["Our DFT code, r²SCAN single point with density of states (80 atoms, 3×3×3 k-mesh, 210-point k-mesh for the density of states): 5.7 min on 16 vCPUs (Intel Xeon)."]}}